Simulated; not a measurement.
{"formula": "CH14CoN11O7", "space_group": "I4_1md", "property": "effective masses", "method": {"name": "r²SCAN+rVV10 without spin–orbit coupling or phonons, as the bare bands' conductivity masses, averaged over each edge's carriers at 300 K", "program": "The DFT code and BoltzTraP2 26.3.1"}, "notes": ["A carrier's mass is the harmonic mean over directions.", "The distance to the next band is the least at one k-point, among the states within 0.1 eV of the edge.", "A density-of-states mass gives the effective density of states at 300 K, and can lie under the conductivity mass where a band isn't parabolic.", "Values are capped at 50 mₑ. A heavier mass is only rough, and the interpolation's noise can make it far too light.", "Coordinates of k are in the reciprocal axes of the conventional cell.", "The remaining notes are on the crystal's structure and ground state.", "In a crystal of molecules, the gap in r²SCAN+rVV10 was typically 35 to 45% narrower than by G₀W₀ in our tests."], "values": {"electron_mass_mₑ": "over 50", "electron_masses_by_direction_mₑ": {"in the ab plane": "over 50", "along c": "over 50"}, "electron_density_of_states_mass_mₑ": 29, "effective_density_of_conduction_states_at_300_K_per_cm3": 3.9e+21, "conduction_bottom_at": "zone-boundary point k = (0.5, 0, 0.5)", "distance_to_the_next_conduction_band_eV": 0.0, "hole_mass_mₑ": 14, "hole_masses_by_direction_mₑ": {"in the ab plane": 31, "along c": 6.9}, "hole_density_of_states_mass_mₑ": 13, "effective_density_of_valence_states_at_300_K_per_cm3": 1.2e+21, "valence_top_at": "Γ", "distance_to_the_next_valence_band_eV": 0.0}, "structure": {"cell": {"a": 7.778, "c": 18.923}, "sites": [["Co", "4a", 0, 0, -0.0004], ["C", "4a", 0, 0, 0.4471], ["O", "4a", 0, 0, 0.7049], ["O", "8b", 0, 0.3601, 0.8029], ["O", "8b", 0, 0.362, 0.116], ["O", "8b", 0, 0.3624, 0.3841], ["N", "4a", 0, 0, 0.1014], ["N", "4a", 0, 0, 0.5228], ["N", "4a", 0, 0, 0.8982], ["N", "8b", 0, 0.357, 0.6585], ["N", "8b", 0, 0.4143, 0.5928], ["N", "16c", 0.1732, 0.3196, 0.249], ["H", "8b", 0, 0.1004, 0.6742], ["H", "16c", 0.1332, 0.2954, 0.0019], ["H", "16c", 0.157, 0.2375, 0.2905], ["H", "16c", 0.1634, 0.2481, 0.2039]], "relaxed_in": "r²SCAN+rVV10", "starting_structure": "a measured one from the Crystallography Open Database"}, "ground_state": {"method": "r²SCAN+rVV10", "program": "dft", "energy_above_hull_meV_per_atom": 305, "magnetic_order": "none"}, "notes_on_the_results": {"notes": ["Electrons, whose edge lies at the zone-boundary point k = (0.5, 0, 0.5): 64 mₑ in the ab plane and 5200 along c, with a harmonic mean of 95. Their density-of-states mass, with all bands and valleys, is 28.8 mₑ. Two bands meet at the edge, to within 5 meV."], "on_the_method": {"known_error": "We have no test on crystals of molecules or on bands as narrow as its electrons' and holes', whose masses depend strongly on the functional, and whose real carriers often hop as small polarons."}}, "run_times": {"this_property": ["r²SCAN+rVV10 single point with band energies, 5 runs (68 atoms, 16 k-points): from 9 s (bands at 1 k-point) to 5.2 min (bands at 320 k-points) on 16 vCPUs, summing to 11 min.", "BoltzTraP2, band interpolation and Boltzmann transport (68 atoms, 9 bands, 88 irreducible k-points): 4 s on 4 vCPUs (AMD EPYC).", "Together these used 2.9 vCPU-hours."]}}